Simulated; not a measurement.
{"material": "amorphous SiO₂/largely crystalline HfO₂ with an oxide layer of 75% Ce and 25% Ac", "family": "dipole layers between amorphous silica and largely crystalline hafnia", "design": {"dopant": "Ac", "codopant": "Ce", "share": 75}, "added_cations_1e14_per_cm2": {"Ac": 1.81, "Ce": 5.44}, "method": "Learned potentials made this structure. NEP89 quenched the two films, and PET-MAD relaxed them, and then, with every mass set to 25 u, melted the middle of the stack at 5000 K, held it at 3200 K for 4.5 ps, cooled it to 1400 K in 9 ps and then to 100 K, and relaxed it. r²SCAN at 500 eV (PAW, Γ point, dipole correction) then relaxed it for up to 12 steps, towards 0.12 eV/Å. Atoms tagged 0 stayed where the potentials put them, and those tagged 2 moved as one body. The undoped stacks' and crystalline oxides' values were calculated beforehand in the DFT code, with the same PAW files. A threshold shift is the vacuum step of a blank, which is the same stack with a layer of HfO₂, less this stack's.", "check_against_measurements": "This method missed its check: for six elements, differences between mean shifts were 0.32 V off, where 0.25 was allowed and predicting no change gives 0.44. That supports a large change's direction, and not its size. The other quantities are unchecked. No measured shift was compared for Ac. No measured shift was compared for Ce.", "limits": "There is no silicon channel, gate metal or fixed charge, and the layer was put at the interface by hand. The potentials have no explicit long-range electrostatics. PET-MAD's energies favour large dipoles more than r²SCAN's do, so it probably exaggerates differences between layers. The slab's free faces can set its gap. The melt's height is fixed by an assumed volume for each oxide, which the added thickness mostly repeats.", "note": "This is one small glass. Its step scatters from glass to glass by 0.6 to 1.2 V, depending on the layer, so only the mean of many is a prediction. A state's shares are as the DFT code divides it among the atoms, and another division would give other shares.", "zero_of_the_shifts": "The blank only adds HfO₂ to HfO₂, which should shift nothing, yet its vacuum step lies 0.26 ± 0.05 V from that of the stack with no layer, for an unknown cause. So the zero of these shifts is unsure by about that much, and those from the blank were mostly more negative than the measured ones.", "threshold_shift_of_all_cells_V": {"mean": -0.595, "standard_error": 0.069, "cells": 121, "mean_from_the_stack_with_no_layer": -0.328}, "r2SCAN": {"vacuum_step_hafnia_less_silica_eV": -1.222, "slab_gap_eV": 1.646, "highest_filled_state_shares": {"O": 0.95, "Si": 0.0, "Hf": 0.04, "Ce": 0.01, "Ac": 0.0}, "lowest_empty_state_shares": {"O": 0.04, "Si": 0.0, "Hf": 0.0, "Ce": 0.96, "Ac": 0.0}, "threshold_shift_V": -0.569, "largest_force_left_eV_per_angstrom": 0.324, "dopants": {"Ac": {"effective_coordination_number": 6.48, "oxygen_bond_angstrom": 2.576, "share_of_its_oxygens_on_Si": 0.4, "share_of_its_oxygens_on_Hf": 0.8}, "Ce": {"effective_coordination_number": 4.85, "oxygen_bond_angstrom": 2.203, "share_of_its_oxygens_on_Si": 0.27, "share_of_its_oxygens_on_Hf": 0.73}}, "Si_O_Si_bridges": 41, "oxygens_on_one_Si": 14, "O_O_bonds": 0}, "structure_from_the_learned_potentials": {"cell_angstrom": [10.5, 10.5, 30.0], "elements": "O O Si O Si O Si O O O O Si O Si O O Si O O O O O O Si O O O O Si O O O Si Si Si O O Si O O Si O Si O O Si Si O O Si O Si Si O Si Si O O O O O O O O O O O Si O O Si Si Hf O O Hf O Hf Hf O O O O O O Hf O Hf O O O O O Hf Hf O Hf Hf O O Hf Hf O O Hf Hf Hf O O Hf O Hf O O O O O O Hf Hf O O O Hf O Hf O O O O O O O O O O O O Hf O O O Hf Hf O O O O O O O O O O O O Ce O Ce Ce Ce Ac O Ac Ce O Ce", "tags": "11100011000100101010111111001111011110100100110001010000101110011011010122222211221222221121222212211121121121211122221212121121112111112112112111111111111111111111111", "positions_angstrom": [[6.291, 5.455, 10.483], [3.35, 5.301, 10.39], [0.609, 6.734, 11.305], [10.055, 2.446, 9.172], [4.059, 4.326, 6.222], [10.076, 6.903, 8.014], [3.296, 5.783, 11.944], [3.487, 1.291, 10.998], [9.13, 8.247, 6.136], [6.52, 6.773, 7.977], [8.006, 0.011, 6.068], [3.365, 10.229, 11.688], [5.602, 4.932, 6.157], [1.937, 6.441, 5.915], [1.162, 7.426, 9.949], [5.473, 0.71, 6.805], [4.027, 7.777, 15.969], [7.048, 4.171, 8.209], [7.291, 7.161, 12.21], [9.766, 10.467, 7.921], [8.839, 0.52, 10.413], [5.67, 7.922, 10.203], [3.272, 9.615, 10.133], [2.888, 0.609, 9.554], [4.985, 3.407, 9.627], [9.994, 7.74, 11.957], [3.003, 5.303, 5.376], [2.064, 6.485, 7.54], [8.25, 0.607, 11.922], [6.602, 9.108, 17.912], [2.166, 3.276, 9.437], [2.989, 8.644, 15.108], [3.913, 1.186, 6.649], [8.457, 8.121, 11.568], [6.539, 4.001, 9.78], [6.226, 0.976, 18.997], [1.995, 6.748, 12.187], [9.46, 9.825, 6.431], [3.343, 3.196, 15.388], [7.665, 1.368, 8.262], [1.809, 9.397, 6.172], [8.191, 8.015, 9.947], [6.841, 5.403, 7.154], [6.835, 9.361, 8.181], [8.335, 9.532, 12.357], [0.948, 2.374, 9.968], [6.793, 7.977, 9.036], [0.389, 10.054, 5.647], [3.007, 0.001, 5.939], [5.683, 0.43, 13.217], [3.948, 2.685, 5.93], [3.546, 4.118, 9.282], [1.074, 7.456, 8.375], [0.328, 6.162, 5.61], [9.141, 1.09, 8.937], [9.542, 6.713, 6.488], [4.197, 1.086, 16.459], [3.537, 4.511, 7.703], [4.707, 1.657, 13.816], [7.64, 3.327, 10.739], [10.405, 5.304, 11.207], [3.166, 1.264, 8.094], [1.465, 8.93, 7.735], [0.752, 2.677, 11.538], [2.086, 10.285, 12.645], [2.218, 7.992, 5.41], [6.663, 0.98, 12.061], [5.963, 6.771, 11.334], [8.254, 5.712, 6.374], [1.304, 0.806, 9.733], [6.946, 0.243, 7.311], [4.683, 2.235, 15.361], [9.829, 8.781, 24.186], [2.826, 2.284, 22.617], [8.074, 4.688, 24.613], [8.078, 0.874, 23.098], [9.824, 2.286, 22.614], [4.576, 0.874, 23.101], [6.247, 2.413, 20.414], [0.668, 6.831, 14.573], [2.826, 7.532, 22.601], [1.077, 9.926, 24.618], [9.808, 6.203, 18.914], [8.08, 9.93, 24.619], [9.828, 5.005, 22.798], [6.328, 8.783, 24.19], [6.326, 10.259, 22.809], [1.079, 6.12, 23.081], [8.079, 1.112, 20.936], [4.6, 6.266, 21.002], [4.574, 9.93, 24.624], [9.653, 3.633, 18.639], [9.832, 7.532, 22.598], [2.828, 3.537, 24.199], [6.327, 3.541, 24.194], [8.075, 2.244, 24.57], [2.878, 2.425, 20.477], [9.826, 3.538, 24.196], [9.829, 10.259, 22.802], [2.78, 1.15, 18.859], [7.071, 9.179, 15.935], [9.807, 2.512, 20.456], [4.579, 2.242, 24.574], [8.053, 3.616, 20.685], [8.094, 4.98, 19.138], [1.077, 0.873, 23.096], [0.953, 4.826, 18.567], [1.054, 6.665, 20.979], [1.077, 7.484, 24.557], [9.723, 7.486, 20.476], [1.078, 4.682, 24.614], [1.912, 5.357, 14.886], [1.21, 0.053, 17.13], [9.078, 1.602, 12.874], [6.327, 5.006, 22.793], [8.08, 7.49, 24.552], [6.322, 2.285, 22.614], [2.829, 5.002, 22.8], [2.926, 7.319, 20.42], [8.078, 6.123, 23.079], [8.13, 4.902, 16.922], [4.579, 4.686, 24.615], [7.9, 8.666, 20.521], [2.827, 8.781, 24.189], [1.061, 1.078, 20.927], [2.301, 1.731, 16.77], [1.073, 2.239, 24.571], [4.529, 1.177, 21.004], [2.364, 9.064, 19.68], [5.607, 7.865, 15.575], [6.329, 7.535, 22.6], [8.105, 6.216, 20.931], [8.749, 8.22, 15.595], [9.835, 1.164, 18.938], [8.043, 0.569, 16.724], [8.576, 4.759, 13.995], [4.581, 7.489, 24.552], [6.737, 3.459, 18.562], [6.293, 7.384, 20.478], [2.827, 10.257, 22.805], [10.116, 9.016, 19.282], [4.807, 8.688, 20.282], [4.578, 6.121, 23.079], [1.032, 10.428, 19.134], [4.66, 6.606, 12.26], [4.695, 9.849, 12.51], [6.428, 6.187, 18.879], [1.133, 3.633, 20.343], [2.624, 5.971, 18.936], [0.709, 5.136, 16.535], [3.553, 6.172, 15.889], [3.118, 4.651, 13.087], [6.463, 10.401, 14.495], [0.79, 3.87, 14.006], [5.975, 3.012, 15.876], [3.96, 8.258, 17.535], [9.25, 6.065, 15.507], [2.282, 3.443, 17.854], [8.103, 10.259, 19.078], [2.17, 2.442, 13.232], [9.259, 3.758, 12.271], [4.614, 4.838, 17.866], [4.483, 3.523, 19.989], [0.923, 9.413, 14.616], [4.495, 10.004, 18.671], [1.525, 1.316, 14.906], [7.938, 2.629, 16.839]]}, "structure_after_r2SCAN": {"cell_angstrom": [10.5, 10.5, 30.0], "elements": "O O Si O Si O Si O O O O Si O Si O O Si O O O O O O Si O O O O Si O O O Si Si Si O O Si O O Si O Si O O Si Si O O Si O Si Si O Si Si O O O O O O O O O O O Si O O Si Si Hf O O Hf O Hf Hf O O O O O O Hf O Hf O O O O O Hf Hf O Hf Hf O O Hf Hf O O Hf Hf Hf O O Hf O Hf O O O O O O Hf Hf O O O Hf O Hf O O O O O O O O O O O O Hf O O O Hf Hf O O O O O O O O O O O O Ce O Ce Ce Ce Ac O Ac Ce O Ce", "tags": "11100011000100101010111111001111011110100100110001010000101110011011010122222211221222221121222212211121121121211122221212121121112111112112112111111111111111111111111", "positions_angstrom": [[6.379, 5.389, 10.523], [3.336, 5.286, 10.315], [0.584, 6.487, 11.179], [10.055, 2.446, 9.172], [4.059, 4.326, 6.222], [10.076, 6.903, 8.014], [3.265, 5.599, 11.914], [3.47, 0.989, 10.954], [9.13, 8.247, 6.136], [6.52, 6.773, 7.977], [8.006, 0.011, 6.068], [3.334, 9.865, 11.479], [5.602, 4.932, 6.157], [1.937, 6.441, 5.915], [1.123, 7.396, 9.953], [5.473, 0.71, 6.805], [4.266, 6.762, 15.522], [7.048, 4.171, 8.209], [7.2, 7.214, 12.218], [9.766, 10.467, 7.921], [8.918, 0.518, 10.426], [5.64, 7.837, 10.163], [3.192, 9.416, 9.88], [2.844, 0.473, 9.47], [4.967, 3.365, 9.612], [9.93, 7.361, 11.95], [3.003, 5.303, 5.376], [2.064, 6.485, 7.54], [8.27, 0.429, 11.902], [6.769, 8.073, 17.363], [2.183, 3.203, 9.49], [2.961, 7.036, 14.582], [3.913, 1.186, 6.649], [8.483, 7.988, 11.563], [6.511, 3.95, 9.756], [6.371, -0.237, 18.625], [1.918, 6.521, 12.129], [9.46, 9.825, 6.431], [3.291, 2.421, 15.233], [7.665, 1.368, 8.262], [1.809, 9.397, 6.172], [8.188, 7.988, 9.952], [6.841, 5.403, 7.154], [6.835, 9.361, 8.181], [8.646, 9.399, 12.346], [0.946, 2.299, 9.948], [6.793, 7.977, 9.036], [0.389, 10.054, 5.647], [3.007, 0.001, 5.939], [5.659, -0.128, 12.948], [3.948, 2.685, 5.93], [3.533, 4.072, 9.263], [1.074, 7.456, 8.375], [0.328, 6.162, 5.61], [9.141, 1.09, 8.937], [9.542, 6.713, 6.488], [4.208, 0.266, 16.095], [3.537, 4.511, 7.703], [4.622, 1.051, 13.499], [7.553, 3.155, 10.68], [10.461, 5.049, 10.936], [3.166, 1.264, 8.094], [1.465, 8.93, 7.735], [0.66, 2.436, 11.522], [2.096, 9.857, 12.492], [2.218, 7.992, 5.41], [6.651, 0.472, 11.83], [5.916, 6.71, 11.318], [8.254, 5.712, 6.374], [1.276, 0.736, 9.653], [6.946, 0.243, 7.311], [4.627, 1.478, 15.068], [9.978, 7.467, 23.767], [2.974, 0.97, 22.198], [8.223, 3.374, 24.194], [8.226, -0.44, 22.679], [9.972, 0.972, 22.195], [4.725, -0.44, 22.682], [6.427, 1.174, 20.045], [0.596, 6.097, 14.517], [2.974, 6.218, 22.182], [1.226, 8.612, 24.199], [9.808, 5.159, 18.406], [8.229, 8.616, 24.2], [9.976, 3.691, 22.379], [6.476, 7.469, 23.771], [6.474, 8.945, 22.39], [1.227, 4.806, 22.662], [8.254, -0.172, 20.513], [4.773, 4.999, 20.599], [4.722, 8.616, 24.204], [9.991, 2.597, 18.456], [9.981, 6.218, 22.179], [2.976, 2.223, 23.78], [6.475, 2.227, 23.775], [8.223, 0.93, 24.151], [2.998, 1.272, 20.092], [9.974, 2.224, 23.777], [9.977, 8.945, 22.383], [2.889, 0.01, 18.479], [7.165, 8.354, 15.444], [10.019, 1.3, 20.088], [4.727, 0.928, 24.155], [8.193, 2.347, 20.326], [8.268, 3.686, 18.764], [1.226, -0.441, 22.677], [1.161, 3.906, 18.519], [1.158, 5.321, 20.394], [1.225, 6.17, 24.138], [9.803, 6.319, 20.048], [1.226, 3.368, 24.195], [2.172, 4.89, 14.8], [1.436, -1.081, 16.703], [8.805, 1.504, 12.967], [6.476, 3.692, 22.374], [8.228, 6.176, 24.133], [6.471, 0.971, 22.195], [2.977, 3.688, 22.381], [3.147, 6.186, 20.056], [8.226, 4.809, 22.66], [8.42, 3.624, 16.541], [4.727, 3.372, 24.196], [8.017, 7.43, 20.023], [2.975, 7.467, 23.77], [1.209, -0.166, 20.521], [2.304, 0.804, 16.543], [1.221, 0.925, 24.152], [4.657, -0.14, 20.568], [2.522, 7.909, 19.322], [5.743, 7.059, 14.949], [6.478, 6.221, 22.181], [8.274, 4.951, 20.53], [8.91, 7.472, 15.332], [10.042, 0.026, 18.508], [8.178, -0.386, 16.313], [8.664, 4.526, 13.839], [4.729, 6.175, 24.133], [6.989, 2.172, 18.115], [6.453, 6.112, 20.068], [2.975, 8.943, 22.386], [10.256, 7.846, 18.854], [4.957, 7.372, 19.759], [4.726, 4.807, 22.66], [1.184, 9.23, 18.709], [4.618, 6.443, 12.222], [4.663, 9.328, 12.215], [6.66, 4.977, 18.44], [1.318, 2.47, 20.218], [2.946, 4.94, 18.558], [1.084, 4.474, 16.503], [4.011, 5.151, 15.784], [3.114, 4.359, 12.935], [6.436, 9.843, 14.232], [0.897, 3.396, 14.01], [5.944, 2.25, 15.513], [4.06, 7.619, 16.884], [9.53, 5.34, 15.67], [2.391, 2.367, 17.836], [8.278, 9.116, 18.604], [2.004, 1.893, 13.194], [9.194, 3.611, 12.115], [4.79, 3.619, 17.587], [4.705, 2.275, 19.724], [0.991, 8.54, 14.33], [4.626, 8.976, 18.367], [1.278, 0.668, 14.793], [7.988, 1.627, 16.098]]}, "run_times": ["melt and quench of 2 cells with the learned potential PET-MAD, 64 runs (167 atoms): 2,176 to 5,663 s each on 4 vCPUs (AMD EPYC, Intel Xeon).", "r²SCAN relaxation, 126 runs (167 atoms): 623 to 8,731 s each on 16 vCPUs (AMD EPYC, Intel Xeon).", "HSE06 single point, 4 runs (167 atoms): 1,169 to 1,828 s each on 16 vCPUs (AMD EPYC, Intel Xeon).", "r²SCAN relaxation, with no result as it passed its time limit: 21,604 s on 16 vCPUs (Intel Xeon)."]}